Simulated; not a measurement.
{"title": "Electromigration barriers: the Rh adatom on RhSi(101)", "crystal": {"formula": "RhSi", "structure": "MnP type", "space group": "Pnma (62)", "r²SCAN conventional cell's edges in Å, and its angles": [5.544, 3.09, 6.379, 90.0, 90.0, 90.0]}, "face": "A bare cut whose top atoms have shifted to the lowest form that was found within its own cell, 0.23 J/m² under the relaxed ideal cut in r²SCAN. The learned potentials PET-MAD and PET-OMat proposed such forms, and DFT relaxed their lowest few. Such a form can have a whole layer shifted, or two atoms exchanged. There was no search for a wider reconstruction or for segregation. It has Rh and Si outermost. The face was chosen before that search, among relaxed ideal cuts. Of this plane's 6 cuts this was the lowest in r²SCAN, at the exact composition. Those cuts are all between whole layers. A face with only part of its top layer wasn't among them, and can be lower.", "method": "Plane-wave PAW DFT, in a periodic slab of 80 atoms, 8.7 Å thick, with its lowest layers held, about 15 Å of vacuum and a dipole correction, at the perfect crystal's lattice at 0 K, with no spin–orbit coupling or zero-point energy. The learned potential PET-MAD proposed the starting structures, and gives none of the values. Structures and vibrations are r²SCAN's, without spin, with 0.25 eV of Gaussian smearing and k-points about 0.25 Å⁻¹ apart. Energies are single points on an interpolated mesh that is twice as fine, extrapolated from 0.15 eV of smearing to none, each with a search for lower electronic and magnetic states at 0.30 Å⁻¹. PBEsol and RPBE take those structures, scaled to their own volumes of the crystal. The smooth cutoff's middle is 450 eV in r²SCAN and 360 eV in the others. The vibrations of form 2 and the saddle of hop 5 were run separately, in 11 minutes on an H100, and aren't among its listed runs.", "lab_check": "This method missed its lab check. The main method differed from 11 measured barriers of a metal's own adatom, on faces of Al, Cu, Ir, Rh and W, by 22% on average (9 too high), and gave no value for 1 more. Our limit for passing is 20%. Vacancies, formation energies and compounds' faces are unchecked.", "our_tests": "In r²SCAN, on pure metals, larger slabs moved 47 defects' easiest barriers on average by 5% of their mean size (0.29 eV at most, and 8 by over 10%), their formation energies by 10% (0.22 eV, and 22), and 39 activation energies by 4% (0.28 eV, and 7). Denser k-points moved barriers and activation energies by under 1% on average, and δD's prefactor by up to twofold. Compounds' faces weren't tested so. A search can miss a lower form or route. ", "about": "As this defect travels it carries 1 Rh atom with it. A migration barrier is the highest saddle of the lowest route found on which the defect advances without end, over the lowest form that has the same atoms, which needn't lie on that route. How much it carries depends on its number too, so the activation energy adds its formation energy, with atoms taken from or given to the bulk. That is an effective energy at 300 °C, with the chemical potentials that the bulk's single defects set at the exact composition. δD is its number per area in equilibrium, with its vibrations' entropy, times its diffusion coefficient and an atom's volume, on a terrace with no steps or thermal expansion. Neither δD nor the activation energy is given where it forms for under 0.15 eV in this slab, since a face with so cheap a defect wouldn't stay in this form. Rates are from classical harmonic transition-state theory, with the forms in equilibrium with each other, and are poor for barriers under about 0.15 eV. All methods use r²SCAN's vibrations of all the free atoms, in which any mode under 0.7 THz counts as that, but for a saddle's unstable one. Diffusion is that of a walk on the listed hops. A hop with no prefactor of its own takes that of r²SCAN's limiting one, and a form with no vibrations of its own takes the entropy of r²SCAN's lowest. The walk's count of parallel paths can be threefold off. The temperatures stand for a working chip, an accelerated test and the hottest step in making its wiring, at zero pressure. The current's force isn't calculated here. Lengths are in Å, volumes in Å³, charges in e and moments in μB. Bader charges are rough, and are left out where the program found their basins unstable.", "search": {"about": "The potential tried the extra atom's hops, alone and in exchange with a neighbour. The defect could have at most two further misplaced atoms or empty sites, within about 5 Å, and no deeper than 1.6 Å. It sought no saddle over 7 eV. r²SCAN screened the likely hops by single points, and refined the lowest routes by climbing-image elastic bands.", "on the potential": {"forms": 6, "elastic bands": 67}, "in r²SCAN": {"single points": 13, "relaxations": 5, "elastic bands": 6}}, "supercell": [[6.1796, -8.4515, 0.0], [6.1796, 8.4515, 0.0], [0.0, 0.0, 24.0]], "top layers of the clean face, in r²SCAN": {"Si": {"mean Bader charge": 0.66}, "Rh": {"mean Bader charge": -0.75}}, "forms, with energies over each method's lowest": [{"form": 1, "energy, eV": {"r²SCAN": 0.0, "PBEsol": 0.0, "RPBE": 0.0}, "in r²SCAN": {"parts": [{"part": "Rh adatom", "height over the top": 1.21, "straight beneath": "Rh, 3.2 down", "neighbours": {"Si": "2 at 2.24", "Rh": "2 at 2.81"}, "Bader charge": -0.78}], "structure": {"elements, in order": "Si16Rh16Si24Rh25", "positions": [[2.3174, 1.625, 6.7464], [8.497, -2.0532, 7.2223], [6.9521, -3.9378, 8.2845], [0.7725, 0.8356, 8.7605], [5.4072, 1.625, 6.7464], [5.4072, 6.3983, 7.2223], [3.8623, 4.5137, 8.2845], [3.8623, 0.8356, 8.7605], [8.497, 1.625, 6.7464], [2.3174, -2.0532, 7.2223], [6.9521, 4.5137, 8.2845], [6.9521, 0.8356, 8.7605], [5.4072, -6.8265, 6.7464], [5.4072, -2.0532, 7.2223], [3.8623, -3.9378, 8.2845], [10.0419, 0.8356, 8.7605], [8.497, -4.4199, 6.5], [6.9521, -0.2093, 6.5174], [2.3174, 2.6698, 8.9894], [6.9521, -1.571, 9.0068], [5.4072, 4.0316, 6.5], [10.0419, -0.2093, 6.5174], [5.4072, 2.6698, 8.9894], [10.0419, -1.571, 9.0068], [8.497, 4.0316, 6.5], [0.7725, -0.2093, 6.5174], [8.497, 2.6698, 8.9894], [6.9521, 6.8805, 9.0068], [5.4072, -4.4199, 6.5], [3.8623, -0.2093, 6.5174], [5.4072, -5.7817, 8.9894], [3.8623, -1.571, 9.0068], [8.4981, -2.021, 10.9211], [2.3146, 2.7533, 11.397], [0.7722, 0.8683, 12.5011], [6.952, -2.856, 12.944], [5.3575, -5.8054, 15.0385], [6.952, -1.4551, 15.176], [5.4072, 6.4326, 10.9241], [5.4067, 2.7432, 11.3866], [3.8636, 0.8697, 12.4908], [10.0493, -2.8541, 12.9349], [2.3665, 2.6465, 15.0378], [10.0574, -1.4671, 15.1651], [2.3174, -2.0187, 10.9241], [8.4978, 2.7431, 11.3863], [6.9521, 0.8662, 12.4958], [6.9521, 5.5966, 12.9329], [5.4278, 2.7049, 15.0415], [6.9523, 6.9765, 15.1897], [5.406, -2.0208, 10.9211], [5.4097, -5.6983, 11.3966], [10.0405, 0.8694, 12.4909], [3.8548, -2.8542, 12.9351], [8.4766, 2.7049, 15.0421], [3.8463, -1.4669, 15.1653], [2.3106, 0.3948, 10.699], [6.9518, -3.8532, 10.6921], [8.4928, -0.994, 13.1486], [6.9513, -5.2413, 13.1787], [8.5122, -3.2383, 14.7923], [0.7723, 0.8516, 14.8392], [5.4073, 0.3918, 10.6869], [3.8633, 4.5922, 10.6931], [11.5877, -1.001, 13.1679], [3.8657, 3.2187, 13.182], [5.4263, 5.1353, 14.7836], [3.8953, 0.8921, 14.8397], [8.4971, 0.3918, 10.6868], [6.9524, 4.5979, 10.6892], [2.3165, -1.001, 13.168], [6.9527, 3.2162, 13.1578], [8.4779, 5.1353, 14.7841], [6.9524, 0.9016, 14.8453], [11.5934, 0.3947, 10.6988], [3.8612, -3.8593, 10.6932], [5.4113, -0.9939, 13.1488], [3.8588, -5.233, 13.1823], [5.3916, -3.2381, 14.7927], [10.0087, 0.8918, 14.8398], [0.7723, 3.482, 16.3703]]}}}, {"form": 2, "energy, eV": {"r²SCAN": 0.06, "PBEsol": 0.06, "RPBE": 0.06}, "in r²SCAN": {"parts": [{"part": "Rh adatom", "height over the top": 1.3, "straight beneath": "Rh, 3.3 down", "neighbours": {"Si": "2 at 2.22", "Rh": "2 at 2.83"}}], "its vibrations' entropy over form 1's, in k": 0.4, "its share of these defects at 300 °C": 0.29}}, {"form": 3, "energy, eV": {"r²SCAN": 0.92, "PBEsol": 0.82, "RPBE": 0.91}, "in r²SCAN": {"parts": [{"part": "Rh on Si's site", "site's depth under the top": 0.0}, {"part": "Si adatom", "height over the top": 1.18, "straight beneath": "no atom", "neighbours": {"Rh": "1 at 2.24, 1 at 2.39, 1 at 2.41", "Si": "1 at 2.53"}}], "the parts' distances from each other, from an antisite's lattice site": [2.25]}}, {"form": 4, "energy, eV": {"r²SCAN": 1.24, "PBEsol": 1.33, "RPBE": 1.17}, "in r²SCAN": {"parts": [{"part": "Rh adatom", "height over the top": 1.67, "straight beneath": "Si, 10.1 down", "neighbours": {"Si": "1 at 2.17", "Rh": "2 at 2.61"}, "moment": 0.84}]}}, {"form": 5, "energy, eV": {"r²SCAN": 1.26, "PBEsol": 1.17, "RPBE": 1.25}, "in r²SCAN": {"parts": [{"part": "Rh on Si's site", "site's depth under the top": 0.1}, {"part": "Si adatom", "height over the top": 1.12, "straight beneath": "Rh, 5.6 down", "neighbours": {"Rh": "3 at 2.29"}}], "the parts' distances from each other, from an antisite's lattice site": [2.42]}}], "hops, with energies likewise": [{"hop": 1, "from form": 2, "to form": 3, "moves": ["Si goes 2.17 Å, from Si's site to off the sites", "Rh goes 1.69 Å, from off the sites to Si's site"], "saddle, eV": {"r²SCAN": 1.06, "PBEsol": 1.0, "RPBE": 1.06}}, {"hop": 2, "from form": 5, "to form": 1, "moves": ["Si goes 2.37 Å, from off the sites to Si's site", "Rh goes 1.95 Å, from Si's site to off the sites"], "saddle, eV": {"r²SCAN": 1.27, "PBEsol": 1.18, "RPBE": 1.25}, "r²SCAN Vineyard prefactor from form 1, THz": 6.8}, {"hop": 3, "from form": 2, "to form": 4, "moves": ["Rh goes 2.24 Å"], "saddle, eV": {"r²SCAN": 1.43, "PBEsol": 1.33, "RPBE": 1.32}, "r²SCAN Vineyard prefactor from form 1, THz": 9.6}, {"hop": 4, "from form": 1, "to form": 3, "moves": ["Rh goes 2.65 Å, from off the sites to Rh's site", "Rh goes 2.32 Å, from Rh's site to Si's site", "Si goes 2.23 Å, from Si's site to off the sites"], "saddle, eV": {"r²SCAN": 1.44, "PBEsol": 1.41, "RPBE": 1.4}, "r²SCAN Vineyard prefactor from form 1, THz": 12.0}, {"hop": 5, "from form": 4, "to form": 1, "moves": ["Rh goes 2.58 Å"], "saddle, eV": {"r²SCAN": 1.39, "PBEsol": 1.49, "RPBE": 1.29}, "r²SCAN Vineyard prefactor from form 1, THz": 6.4}], "directions": {"along [010]": {"the hops in one period of r²SCAN's route, each in some orientation and sense": [2, 2], "limiting hop": {"r²SCAN": 2, "PBEsol": 2, "RPBE": 2}, "migration barrier, eV": {"r²SCAN": 1.27, "PBEsol": 1.18, "RPBE": 1.25, "spread": "0.08 eV, or 7% of their mean size"}, "activation energy, with its formation, eV": {"r²SCAN": 2.45, "PBEsol": 2.41, "RPBE": 2.23, "spread": "0.22 eV, or 9% of their mean size"}, "rates": {"r²SCAN unstable mode, i THz": 1.3, "r²SCAN Vineyard prefactor from form 1, in the fixed cell, THz": 6.8, "log10 of the passages over one such saddle each way, per second, over the number of defects in the lowest form": {"100 °C": {"r²SCAN": -4.3, "PBEsol": -3.2, "RPBE": -4.0, "spread": 1.1}, "300 °C": {"r²SCAN": 1.7, "PBEsol": 2.4, "RPBE": 1.9, "spread": 0.7}, "400 °C": {"r²SCAN": 3.4, "PBEsol": 4.0, "RPBE": 3.5, "spread": 0.6}}}, "log10 of the defect's own diffusion coefficient at 300 °C, in cm²/s": {"r²SCAN": -13.7, "PBEsol": -13.0, "RPBE": -13.4}, "log10 of δD, in cm³/s": {"100 °C": {"r²SCAN": -43.4, "PBEsol": -42.8, "RPBE": -40.2, "spread": 3.2}, "300 °C": {"r²SCAN": -31.7, "PBEsol": -31.4, "RPBE": -29.7, "spread": 2.0}, "400 °C": {"r²SCAN": -28.5, "PBEsol": -28.3, "RPBE": -26.7, "spread": 1.8}}, "limiting saddle, in r²SCAN": {"moving atoms": [{"element": "Si", "off the straight line": 0.08, "neighbours": {"Rh": "3 at 2.29"}, "Bader charge": 0.91}, {"element": "Rh", "off the straight line": 0.07, "neighbours": {"Si": "1 at 2.29, 1 at 2.82", "Rh": "1 at 2.62, 1 at 2.67, 1 at 2.71, 1 at 2.79, 1 at 2.90"}, "Bader charge": -0.33}], "structure": {"elements, in order": "Si16Rh16Si24Rh25", "positions": [[2.3174, 1.625, 6.7464], [8.497, -2.0532, 7.2223], [6.9521, -3.9378, 8.2845], [0.7725, 0.8356, 8.7605], [5.4072, 1.625, 6.7464], [5.4072, 6.3983, 7.2223], [3.8623, 4.5137, 8.2845], [3.8623, 0.8356, 8.7605], [8.497, 1.625, 6.7464], [2.3174, -2.0532, 7.2223], [6.9521, 4.5137, 8.2845], [6.9521, 0.8356, 8.7605], [5.4072, -6.8265, 6.7464], [5.4072, -2.0532, 7.2223], [3.8623, -3.9378, 8.2845], [10.0419, 0.8356, 8.7605], [8.497, -4.4199, 6.5], [6.9521, -0.2093, 6.5174], [2.3174, 2.6698, 8.9894], [6.9521, -1.571, 9.0068], [5.4072, 4.0316, 6.5], [10.0419, -0.2093, 6.5174], [5.4072, 2.6698, 8.9894], [10.0419, -1.571, 9.0068], [8.497, 4.0316, 6.5], [0.7725, -0.2093, 6.5174], [8.497, 2.6698, 8.9894], [6.9521, 6.8805, 9.0068], [5.4072, -4.4199, 6.5], [3.8623, -0.2093, 6.5174], [5.4072, -5.7817, 8.9894], [3.8623, -1.571, 9.0068], [8.4788, -2.0146, 10.9293], [2.3084, 2.7437, 11.3891], [0.7735, 0.8214, 12.4498], [6.9135, -2.8777, 12.9486], [6.9547, -1.401, 15.1595], [5.4008, 6.4259, 10.9347], [5.3927, 2.764, 11.3957], [3.8596, 0.8942, 12.5031], [10.024, -2.8458, 12.9406], [2.2238, 2.75, 15.0757], [9.9783, -1.5077, 15.1901], [2.3394, -2.0394, 10.9161], [8.5179, 2.7666, 11.4134], [6.9429, 0.9013, 12.4936], [6.9553, 5.6126, 12.927], [5.3906, 2.7428, 15.0309], [7.0089, 6.8932, 15.1994], [5.4103, -2.0012, 10.925], [5.4109, -5.7279, 11.391], [10.0462, 0.8449, 12.4744], [3.9027, -2.8973, 12.9447], [8.5066, 2.7344, 15.0221], [3.8185, -1.3972, 15.1607], [5.4631, -7.7793, 16.3221], [2.3391, 0.3841, 10.6823], [6.9375, -3.8625, 10.6992], [8.4558, -1.0001, 13.1645], [6.9503, -5.2978, 13.163], [8.446, -3.3078, 14.7791], [0.9993, 0.747, 14.8004], [5.4055, 0.4096, 10.6779], [3.8386, 4.6034, 10.6927], [11.5708, -0.9833, 13.191], [3.8292, 3.2316, 13.1726], [5.3929, 5.1535, 14.7841], [3.8581, 0.9616, 14.8605], [8.4804, 0.3966, 10.6953], [6.953, 4.6024, 10.6879], [2.387, -1.0357, 13.1358], [6.9439, 3.2376, 13.1586], [8.5206, 5.1193, 14.7685], [6.9296, 0.9559, 14.8477], [11.5792, 0.374, 10.6814], [3.9037, -3.8723, 10.6942], [5.3991, -0.9418, 13.1371], [3.8951, -5.2952, 13.1923], [5.3886, -3.1267, 14.8304], [9.9021, 0.8544, 14.8529], [5.6137, -5.6543, 15.4954]]}}}, "across [010]": {"the hops in one period of r²SCAN's route, each in some orientation and sense": [4, 1, 3, 5], "limiting hop": {"r²SCAN": 4, "PBEsol": 5, "RPBE": 4}, "migration barrier, eV": {"r²SCAN": 1.44, "PBEsol": 1.49, "RPBE": 1.4, "spread": "0.09 eV, or 6% of their mean size"}, "activation energy, with its formation, eV": {"r²SCAN": 2.63, "PBEsol": 2.72, "RPBE": 2.39, "spread": "0.33 eV, or 13% of their mean size"}, "rates": {"r²SCAN unstable mode, i THz": 1.1, "r²SCAN Vineyard prefactor from form 1, in the fixed cell, THz": 12.0, "prefactor in a method with another limiting hop or lowest form, from r²SCAN's vibrations of those, as used, THz": {"PBEsol": 6.4}, "log10 of the passages over one such saddle each way, per second, over the number of defects in the lowest form": {"100 °C": {"r²SCAN": -6.4, "PBEsol": -7.3, "RPBE": -5.9, "spread": 1.4}, "300 °C": {"r²SCAN": 0.4, "PBEsol": -0.3, "RPBE": 0.7, "spread": 1.0}, "400 °C": {"r²SCAN": 2.3, "PBEsol": 1.6, "RPBE": 2.6, "spread": 1.0}}}, "log10 of the defect's own diffusion coefficient at 300 °C, in cm²/s": {"r²SCAN": -14.1, "PBEsol": -14.4, "RPBE": -13.5}, "log10 of δD, in cm³/s": {"100 °C": {"r²SCAN": -44.5, "PBEsol": -45.5, "RPBE": -40.8, "spread": 4.7}, "300 °C": {"r²SCAN": -32.2, "PBEsol": -32.8, "RPBE": -29.7, "spread": 3.1}, "400 °C": {"r²SCAN": -28.8, "PBEsol": -29.2, "RPBE": -26.6, "spread": 2.6}}, "limiting saddle, in r²SCAN": {"moving atoms": [{"element": "Rh", "off the straight line": 0.03, "neighbours": {"Si": "1 at 2.18, 1 at 2.69, 1 at 2.97, 1 at 3.03", "Rh": "1 at 2.47, 1 at 2.66, 1 at 2.71"}, "Bader charge": -0.55}, {"element": "Rh", "off the straight line": 0.08, "neighbours": {"Si": "1 at 2.34, 1 at 2.39, 1 at 2.43", "Rh": "1 at 2.47, 1 at 2.64, 1 at 2.82"}, "Bader charge": -0.55}, {"element": "Si", "off the straight line": 0.43, "neighbours": {"Rh": "1 at 2.34, 1 at 2.37, 1 at 2.50, 1 at 2.52, 1 at 2.74", "Si": "1 at 2.38"}, "Bader charge": 0.5}], "structure": {"elements, in order": "Si16Rh16Si24Rh25", "positions": [[2.3174, 1.625, 6.7464], [8.497, -2.0532, 7.2223], [6.9521, -3.9378, 8.2845], [0.7725, 0.8356, 8.7605], [5.4072, 1.625, 6.7464], [5.4072, 6.3983, 7.2223], [3.8623, 4.5137, 8.2845], [3.8623, 0.8356, 8.7605], [8.497, 1.625, 6.7464], [2.3174, -2.0532, 7.2223], [6.9521, 4.5137, 8.2845], [6.9521, 0.8356, 8.7605], [5.4072, -6.8265, 6.7464], [5.4072, -2.0532, 7.2223], [3.8623, -3.9378, 8.2845], [10.0419, 0.8356, 8.7605], [8.497, -4.4199, 6.5], [6.9521, -0.2093, 6.5174], [2.3174, 2.6698, 8.9894], [6.9521, -1.571, 9.0068], [5.4072, 4.0316, 6.5], [10.0419, -0.2093, 6.5174], [5.4072, 2.6698, 8.9894], [10.0419, -1.571, 9.0068], [8.497, 4.0316, 6.5], [0.7725, -0.2093, 6.5174], [8.497, 2.6698, 8.9894], [6.9521, 6.8805, 9.0068], [5.4072, -4.4199, 6.5], [3.8623, -0.2093, 6.5174], [5.4072, -5.7817, 8.9894], [3.8623, -1.571, 9.0068], [8.4927, -2.0137, 10.9307], [2.3437, 2.7324, 11.4058], [0.7603, 0.811, 12.4625], [6.947, -2.9083, 12.9739], [5.4306, -5.6646, 15.0938], [6.9168, -1.4166, 15.1722], [5.3763, 6.4186, 10.94], [5.3919, 2.7749, 11.4008], [3.8894, 0.8697, 12.4849], [10.0155, -2.8288, 13.0809], [2.3481, 2.2913, 14.9593], [11.0774, -1.0367, 15.6325], [2.3233, -2.0223, 10.917], [8.512, 2.7511, 11.3947], [6.9487, 0.9066, 12.4783], [6.9613, 5.6344, 12.9173], [5.4695, 2.7452, 15.0469], [7.1856, 6.9083, 15.2358], [5.4279, -2.0255, 10.9073], [5.429, -5.7326, 11.3868], [10.0323, 0.8558, 12.4951], [3.8774, -2.847, 12.8944], [8.4947, 2.7102, 15.0002], [3.8947, -1.492, 15.234], [2.3359, 0.3841, 10.6983], [6.9706, -3.8743, 10.6968], [8.3948, -0.9896, 13.1033], [6.9755, -5.2794, 13.1779], [9.1344, -2.2909, 15.2818], [0.6096, 0.7737, 14.8304], [5.4102, 0.4015, 10.6862], [3.832, 4.59, 10.7135], [11.5361, -1.0007, 13.1589], [3.8728, 3.2368, 13.2437], [5.5387, 5.1439, 14.8008], [4.0364, 0.8293, 14.8309], [8.4854, 0.3982, 10.6706], [6.9417, 4.6163, 10.6831], [2.3848, -0.9757, 13.1987], [6.9528, 3.2483, 13.1305], [8.5569, 5.104, 14.7606], [6.9495, 0.9349, 14.8301], [11.5707, 0.3712, 10.6743], [3.8816, -3.8556, 10.6821], [5.4565, -1.006, 13.1296], [3.9103, -5.2347, 13.1447], [5.3372, -3.2696, 14.7697], [10.1029, 0.9823, 14.8625], [1.4863, 4.1942, 15.5944]]}}}}, "for reference, copper's adatom on (111), calculated alike": {"migration barrier, eV": {"r²SCAN": 0.05, "PBEsol": 0.05, "RPBE": 0.05}, "activation energy, with its formation, eV": {"r²SCAN": 0.94, "PBEsol": 0.99, "RPBE": 0.75}}, "doubts": ["Some of these results are doubtful; see the notes after them."], "notes_on_the_results": {"doubts": ["The search found other magnetic states, lower by up to 0.08 eV in r²SCAN. Their energies are used, but their structures weren't relaxed again. r²SCAN tends to overstate metals' magnetism."]}, "run_times": ["r²SCAN relaxation of the crystal, and its stresses in each functional, in the DFT code (8 atoms): 112 s on 16 vCPUs (AMD EPYC).", "r²SCAN relaxation of the clean face in the DFT code (20 atoms): 8 s on 16 vCPUs (AMD EPYC 9R45).", "r²SCAN relaxation (80 atoms): 21 s on 16 vCPUs (AMD EPYC).", "r²SCAN single point, with a search for lower electronic states, in the DFT code, 7 runs (80 to 81 atoms): 575 to 3,206 s each on 16 vCPUs (AMD EPYC, AMD EPYC 9755, Intel Xeon, Intel Xeon 6975P-C).", "PBEsol single point, with a search for lower electronic states, in the DFT code, 6 runs (80 to 81 atoms): 154 to 280 s each on 16 vCPUs (AMD EPYC 9755, Intel Xeon, Intel Xeon 6975P-C).", "RPBE single point, with a search for lower electronic states, in the DFT code, 6 runs (80 to 81 atoms): 132 to 574 s each on 16 vCPUs (AMD EPYC, Intel Xeon, Intel Xeon 6975P-C).", "r²SCAN vibrations in the DFT code (80 atoms): 3,621 s on 16 vCPUs (Intel Xeon).", "search for forms and paths on a learned potential, 2 runs (81 atoms): 885 to 1,030 s each on 16 vCPUs (AMD EPYC).", "r²SCAN single points on proposed structures in the DFT code, 4 runs (81 atoms): 13 to 18 s each on one H100.", "r²SCAN relaxation, 5 runs (81 atoms): 10 to 13 s each on one H100.", "r²SCAN climbing-image elastic band in the DFT code, 6 runs (81 atoms): 28 to 43 s each on one H100.", "RPBE single point, with a search for lower electronic states, in the DFT code, 5 runs (81 atoms): 16 to 19 s each on one H100.", "r²SCAN single point, with a search for lower electronic states, in the DFT code, 4 runs (81 atoms): 33 to 44 s each on one H100.", "PBEsol single point, with a search for lower electronic states, in the DFT code, 5 runs (81 atoms): 14 to 24 s each on one H100.", "r²SCAN vibrations, for some of the atoms, in the DFT code, 12 runs (81 atoms): 103 to 126 s each on one H100."]}